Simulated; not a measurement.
{"formula": "Ir2PdZn9", "space_group": "P4/mmm", "property": "Mössbauer parameters", "of": {"nucleus": "193Ir"}, "method": {"name": "r²SCAN", "program": "dft", "known_error": "These runs use's own PAW data, which differ from the ground state's."}, "notes": ["Spin–orbit coupling is left out, which can move the gradients at and beside Ir. In our tests it moved some heavy elements' by next to nothing, and Bi's in Bi₂Se₃ by over half."], "structure": {"cell": {"a": 3.79, "c": 11.437}, "sites": [["Ir", "2g", 0, 0, 0.3372], ["Pd", "1a", 0, 0, 0], ["Zn", "1c", 0.5, 0.5, 0], ["Zn", "2e", 0, 0.5, 0.5], ["Zn", "2h", 0.5, 0.5, 0.3323], ["Zn", "4i", 0, 0.5, 0.17]], "relaxed_in": "r²SCAN", "starting_structure": "a calculated one from the Alexandria database"}, "values": {"sites": {"Ir": {"isomer_shift_mm_per_s": -0.68, "quadrupole_splitting_mm_per_s": -0.34, "Vzz_1e21_V_per_m2": -2.2, "asymmetry": 0, "Vzz_axis": "along c"}}}, "ground_state": {"method": "r²SCAN", "program": "dft", "energy_above_hull_meV_per_atom": 35, "magnetic_order": "none"}, "notes_on_the_results": {"notes": ["The parameters are for atoms at rest. Velocities are for the γ ray of 73 keV. The splitting has the sign of eQVzz, for the ground level's tabulated quadrupole moment Q of +751 mb (Stone, IAEA, INDC(NDS)-0833, 2021).", "By Löwdin's projections in the DFT code, Ir's d orbitals hold 8.65 electrons, and dxy + dx²−y² − (dxz + dyz)/2 − dz² is +0.01, with z along the axis of Vzz. These counts move charge from anions to cations, so they compare only between sites with like neighbours, and to about 0.03 electron. A positive imbalance makes Vzz more positive, but uneven p orbitals, which aren't counted, often outweigh it.", "The isomer shift is against Ir metal, from the density at the nucleus by a straight line that is fitted to the measured shifts of 7 sites. So few sites make the known error itself unsure, and five of them are complex ions, which we calculated in salts of our own choice."]}, "run_times": {"this_property": ["r²SCAN single point with electric field gradients (12 atoms, 1,152 k-points): 36 s on 4 vCPUs (Intel Xeon).", "r²SCAN single point with electric field gradients on a coarser k-mesh as a check (12 atoms, 486 k-points): 39 s on 4 vCPUs (Intel Xeon).", "r²SCAN single point (12 atoms, 486 k-points): 39 s on 4 vCPUs (AMD EPYC).", "Together these used 7.6 vCPU-minutes."]}}